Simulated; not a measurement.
{"formula": "Cs3BiPu2Te6", "space_group": "C2/m", "property": "orbital make-up of the electronic states", "method": {"name": "r²SCAN+rVV10, with Löwdin's projections of the states", "program": "our DFT code", "known_error": "In our tests on 61 crystals, our DFT code and VASP agreed within 0.05 eV on a centre and 1 point on a share nine times in ten, but another choice of orbitals often changes a share by 10 to 60% of itself, and typically moves a centre by 0.1 eV, or by 0.3 for an early metal's d and 0.7 for a metal's p."}, "notes": ["Our DFT code projects the states on free atoms' orbitals, made orthogonal by Löwdin's method, and our own script averages over energy, so counts and shares are approximate.", "A shell's centre is the mean energy of the middle 80% of its filled states, over all its element's atoms, and its marks are the means around their 10% and 90% points. Its count includes its share of the bonds, so a formally empty shell has one too.", "In reality the 5f states of Pu are much changed by spin–orbit coupling and by correlation, which are left out, so their figures are only a rough guide.", "The shares of the highest filled and the lowest empty state are means over any states that are degenerate with them. Those within 0.3 eV can differ, since a flatter band nearby can outweigh that state.", "The rest of the states lies in shells that aren't named, such as most elements' outer s, or in no orbital, as between the atoms. Most metals' empty p shells aren't projected on, so their neighbours' counts and shares take in part of that weight.", "The empty d shell of Cs isn't projected on, so the other atoms' shares take in part of that weight.", "The d shell of Pu is wide enough to take in part of the neighbours' states, so its weight in the filled states can be too high.", "These states are calculated without spin–orbit coupling, which would split Bi 6p, Cs 5p and Te 5p.", "The remaining notes are on the crystal's structure and ground state.", "A partly filled 5f shell has several states in r²SCAN, and a calculation can end in one that is up to 0.1 eV per atom above the lowest, with another gap and another ranking of the magnetic orders.", "With moments on an open 5f shell, the gap in r²SCAN+rVV10 was typically one to two thirds of HSE06's in our tests, both without spin–orbit coupling, which may narrow them.", "With spin–orbit coupling a gap in r²SCAN+rVV10 is usually too narrow, so it needn't be nearer the real one than the gap without.", "r²SCAN+rVV10 can choose the wrong magnetic order, or give one to a crystal that really has none."], "caution": "The crystal's structure or ground state is in some doubt; see the notes after the results.", "structure": {"cell": {"a": 8.052, "b": 13.821, "c": 9.199, "beta": 106.87}, "sites": [["Cs", "2a", 0, 0, 0], ["Cs", "4g", 0, 0.3338, 0], ["Bi", "2d", 0, 0.5, 0.5], ["Pu", "4h", 0, 0.1669, 0.5], ["Te", "4i", 0.2319, 0, 0.6926], ["Te", "8j", 0.2308, 0.333, 0.6937]], "relaxed_in": "r²SCAN+rVV10", "starting_structure": "a calculated one from the Alexandria database"}, "values": {"filled_shells": {"Cs 5p": {"electrons_per_atom": 6.0, "centre_eV": -8.8, "lower_mark_eV": -9.2, "upper_mark_eV": -8.6}, "Bi 6s": {"electrons_per_atom": 2.0, "centre_eV": -10.54, "lower_mark_eV": -12.0, "upper_mark_eV": -4.1}, "Bi 6p": {"electrons_per_atom": 2.4, "centre_eV": null, "lower_mark_eV": null, "upper_mark_eV": -2.1}, "Pu 6d": {"electrons_per_atom": 2.0, "centre_eV": null, "lower_mark_eV": null, "upper_mark_eV": -1.1}, "Pu 5f": {"electrons_per_atom": 5.3, "centre_eV": -0.56, "lower_mark_eV": -1.5, "upper_mark_eV": 0.0}, "Te 5s": {"electrons_per_atom": 1.7, "centre_eV": -10.17, "lower_mark_eV": -10.9, "upper_mark_eV": -8.6}, "Te 5p": {"electrons_per_atom": 4.7, "centre_eV": -1.65, "lower_mark_eV": -3.1, "upper_mark_eV": -0.7}}, "shares_within_0.3_eV_of_the_valence_band_top_percent": {"Pu 5f": 81, "Te 5p": 16, "Pu 6d": 1, "the rest": 1}, "shares_within_0.3_eV_of_the_conduction_band_bottom_percent": {"Pu 5f": 87, "Te 5p": 8, "Pu 6d": 1, "Bi 6p": 1, "the rest": 2}, "shares_of_the_highest_filled_state_percent": {"Te 5p": 54, "Pu 5f": 40, "Pu 6d": 2, "Bi 6p": 2, "the rest": 2}, "shares_of_the_lowest_empty_state_percent": {"Pu 5f": 91, "Te 5p": 4, "Pu 6d": 2, "Bi 6p": 2, "the rest": 1}}, "ground_state": {"method": "r²SCAN+rVV10", "program": "our DFT code", "energy_above_hull_meV_per_atom": 4, "magnetic_order": "antiferromagnetic"}, "notes_on_the_results": {"notes": ["Part of Bi 6p lies far down, among the s bands, which pull its lower mark down to −8.2 eV, and can pull its centre too, which comes out at −3.38 eV, so neither is given as a value.", "Part of Pu 6d lies far down, among the s bands, which pull its lower mark down to −10.4 eV, and can pull its centre too, which comes out at −3.27 eV, so neither is given as a value.", "Energies are from the valence-band top, and states are counted down to −12 eV, or −17 for Cs 5p, Bi 6s, Bi 6p, Pu 6d, Te 5s and Te 5p. A shell may have gaps between its marks, so its centre is a mean and needn't be a level. Weight in a distant band can pull a mark far out, and the centre too.", "The highest energy at which Cs 5p holds most of the states is −8.42 eV, and the next band begins 5.00 eV above that.", "The remaining notes are on the crystal's structure and ground state.", "The ground state's moments on plutonium are the spins alone, without the orbital moments that spin–orbit coupling brings. The real moments on plutonium, and their order, may be quite different, or they may vanish.", "In its magnetic order, a distortion strains the crystal by up to 0.3%, which is averaged out in the structure that is given.", "The ground state's band edges weren't searched for again with spin–orbit coupling, so its gap with that may be too wide."]}, "run_times": {"this_property": ["Our DFT code, r²SCAN+rVV10 single point with density of states (24 atoms, 48 k-points, 245-point k-mesh for the density of states, spin-polarised): 29 min on 32 vCPUs (Intel Xeon)."]}}